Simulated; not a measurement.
{"formula": "Rb2LiPuBr5", "space_group": "Cmc2_1", "property": "Bader charges", "method": {"name": "r²SCAN+U (U = 1 eV on Pu), with Bader's analysis of the density", "program": "our DFT code", "known_error": "In our tests on over 100 crystals, our DFT code's and VASP's mean charges of an element differed by 0.01 e in the median, and by about 0.3 e at most, in perchlorates, where our DFT code's match a calculation with all the electrons."}, "notes": ["Sites are numbered by element in the order of the structure's list, and are given only where an element's atoms differ by 0.05 e or more.", "A Bader charge is not an oxidation state: in a salt it's usually smaller, and in an alloy it also counts how the atoms share the space.", "Our own script averages the atoms' charges, and gives any maximum of the density on a bond between two like atoms of a non-metal or metalloid to those atoms.", "The values leave out spin–orbit coupling.", "The remaining notes are on the crystal's structure and ground state.", "In our tests, r²SCAN+U put plutonium's dihalides, Pu₂Cl₅ and Pu₂Br₅ 40 to 110 meV per atom below mixtures of the metal and the trihalide. That is doubtful, since a study of the phase diagram of Pu and PuCl₃ found no lower chloride (Los Alamos report LADC-5728).", "The ground state's two gaps alone don't show whether spin–orbit coupling has inverted the bands.", "With spin–orbit coupling a gap in r²SCAN+U is usually too narrow, unless the bands are inverted, so it needn't be nearer the real one than the gap without.", "r²SCAN+U can choose the wrong magnetic order, or give one to a crystal that really has none."], "caution": "The crystal's structure or ground state is in some doubt; see the notes after the results.", "values": {"mean_charges_e": {"Rb": 0.85, "Li": 0.9, "Pu": 1.5, "Br": -0.82}, "charges_of_unlike_sites_e": {"Br1": -0.85, "Br2": -0.79, "Br3": -0.82, "Br4": -0.8, "Br5": -0.85}, "mean_basin_volumes_Å3": {"Rb": 29.4, "Li": 4.0, "Pu": 25.6, "Br": 44.7}}, "structure": {"cell": {"a": 4.519, "b": 19.402, "c": 14.247}, "sites": [["Rb", "4a", 0, 0.1064, 0], ["Rb", "4a", 0, 0.128, 0.3544], ["Li", "4a", 0, 0.452, 0.2558], ["Pu", "4a", 0, 0.1977, 0.6595], ["Br", "4a", 0, 0.0409, 0.6703], ["Br", "4a", 0, 0.2919, 0.0169], ["Br", "4a", 0, 0.3169, 0.3047], ["Br", "4a", 0, 0.3506, 0.6747], ["Br", "4a", 0, 0.5058, 0.4106]], "relaxed_in": "r²SCAN+U (U = 1 eV on Pu)", "starting_structure": "a calculated one from the Alexandria database"}, "ground_state": {"method": "r²SCAN+U", "program": "our DFT code", "energy_above_hull_meV_per_atom": 0, "magnetic_order": "ferromagnetic", "kind_of_order_is_decided_in_this_method": false}, "notes_on_the_results": {"notes": ["The remaining notes are on the crystal's structure and ground state.", "The lowest calculated mixture of competing phases rests on the fitted energy of Pu, with which that metal's compounds can be off by 1 eV for each of its atoms. Alloys and other metal-rich compounds of Pu are left out in r²SCAN+U, and one of them might lower the mixture.", "The ground state's moments on plutonium are the spins alone, without the orbital moments that spin–orbit coupling brings. The real moments on plutonium, and their order, may be quite different, or they may vanish.", "The magnetic order is undecided, since the lowest states are too close to rank with confidence."]}, "run_times": {"this_property": ["Our DFT code, r²SCAN+U single point with Bader charges (18 atoms, 80 k-points, spin-polarised): 1.9 min on 16 vCPUs (Intel Xeon)."]}}